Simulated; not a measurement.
{"material": "amorphous SiO₂/largely crystalline HfO₂ with an oxide layer of 75% Nd and 25% Sm", "family": "dipole layers between amorphous silica and largely crystalline hafnia", "design": {"dopant": "Sm", "codopant": "Nd", "share": 75}, "added_cations_1e14_per_cm2": {"Nd": 5.44, "Sm": 1.81}, "method": "Learned potentials made this structure. NEP89 quenched the two films, and PET-MAD relaxed them, and then, with every mass set to 25 u, melted the middle of the stack at 5000 K, held it at 3200 K for 4.5 ps, cooled it to 1400 K in 9 ps and then to 100 K, and relaxed it. r²SCAN in our DFT code at 500 eV (PAW, Γ point, dipole correction) then relaxed it for up to 12 steps, towards 0.12 eV/Å. Atoms tagged 0 stayed where the potentials put them, and those tagged 2 moved as one body. The undoped stacks' and crystalline oxides' values were calculated beforehand in our DFT code, with the same PAW files. A threshold shift is the vacuum step of a blank, which is the same stack with a layer of HfO₂, less this stack's. The learned potential is poor for open 4f shells, so it melted La in place of Nd, and only the DFT relaxation tells the two apart. There Nd is trivalent, with its 4f electrons held in the core, so their levels are left out of the gap. The learned potential is poor for open 4f shells, so it melted Y in place of Sm, and only the DFT relaxation tells the two apart. There Sm is trivalent, with its 4f electrons held in the core, so their levels are left out of the gap.", "check_against_measurements": "This method missed its check: for six elements, differences between mean shifts were 0.32 V off, where 0.25 was allowed and predicting no change gives 0.44. That supports a large change's direction, and not its size. The other quantities are unchecked. No measured shift was compared for Nd. No measured shift was compared for Sm.", "limits": "There is no silicon channel, gate metal or fixed charge, and the layer was put at the interface by hand. The potentials have no explicit long-range electrostatics. PET-MAD's energies favour large dipoles more than r²SCAN's do, so it probably exaggerates differences between layers. The slab's free faces can set its gap. The melt's height is fixed by an assumed volume for each oxide, which the added thickness mostly repeats.", "note": "This is one small glass. Its step scatters from glass to glass by 0.6 to 1.2 V, depending on the layer, so only the mean of many is a prediction. A state's shares are as our DFT code divides it among the atoms, and another division would give other shares.", "caution": "Some of these results are doubtful; see the notes after them.", "zero_of_the_shifts": "The blank only adds HfO₂ to HfO₂, which should shift nothing, yet its vacuum step lies 0.26 ± 0.05 V from that of the stack with no layer, for an unknown cause. So the zero of these shifts is unsure by about that much, and those from the blank were mostly more negative than the measured ones.", "threshold_shift_of_all_cells_V": {"mean": -0.48, "standard_error": 0.07, "cells": 128, "mean_from_the_stack_with_no_layer": -0.215}, "r2SCAN": {"vacuum_step_hafnia_less_silica_eV": -0.277, "slab_gap_eV": 4.041, "highest_filled_state_shares": {"Si": 0.0, "O": 0.93, "Hf": 0.05, "Nd": 0.02, "Sm": 0.0}, "lowest_empty_state_shares": {"Si": 0.21, "O": 0.65, "Hf": 0.0, "Nd": 0.0, "Sm": 0.13}, "threshold_shift_V": -1.588, "largest_force_left_eV_per_angstrom": 0.077, "dopants": {"Nd": {"effective_coordination_number": 5.58, "oxygen_bond_angstrom": 2.395, "share_of_its_oxygens_on_Si": 0.54, "share_of_its_oxygens_on_Hf": 0.57}, "Sm": {"effective_coordination_number": 3.88, "oxygen_bond_angstrom": 2.224, "share_of_its_oxygens_on_Si": 0.62, "share_of_its_oxygens_on_Hf": 0.38}}, "Si_O_Si_bridges": 40, "oxygens_on_one_Si": 16, "O_O_bonds": 0}, "structure_from_the_learned_potentials": {"cell_angstrom": [10.5, 10.5, 29.0], "elements": "Si O O O O Si O Si O O O O O O O O Si O O O O Si Si O Si Si Si Si O O O O O O O O O Si O O O Si Si O O O Si O Si Si Si Si O O Si O O O O O O O Si Si O O Si Si O Si O O O O O O O Hf O O O O O O Hf Hf Hf Hf Hf Hf Hf O O Hf Hf Hf Hf Hf Hf Hf Hf Hf Hf O O O O O Hf O O O Hf O O Hf O O O O O O O O O O O O O Hf O O Hf O O O O O Hf O O O O O Nd O Sm Sm Nd O O O O Nd O Nd Nd O O Nd O O O O", "tags": "00000110011001011111111110001000100000011011111001110100100101001111111022111212111212111222212111111221221221112122111222122212221122221112211211111111111111111111", "positions_angstrom": [[9.438, 1.567, 7.136], [3.667, 6.087, 7.296], [10.252, 8.343, 5.516], [7.912, 2.169, 7.289], [0.241, 3.894, 8.418], [2.334, 8.558, 12.775], [6.168, 2.365, 13.777], [0.986, 3.529, 7.044], [6.335, 0.138, 7.051], [7.439, 7.656, 9.709], [5.507, 10.367, 10.623], [3.45, 8.221, 8.819], [4.907, 9.695, 5.159], [1.193, 2.308, 14.353], [9.073, 8.654, 8.015], [2.88, 4.471, 11.979], [1.628, 5.54, 12.028], [7.021, 1.986, 11.315], [1.495, 2.161, 10.367], [5.737, 9.539, 13.164], [3.428, 9.306, 11.825], [6.269, 6.772, 10.372], [7.505, 2.472, 12.785], [1.132, 5.367, 10.381], [10.237, 5.015, 9.549], [6.342, 1.71, 7.406], [2.511, 9.424, 8.229], [1.383, 8.343, 5.719], [2.642, 8.751, 14.32], [2.467, 2.821, 7.166], [5.47, 8.047, 7.099], [5.261, 2.635, 6.59], [7.798, 4.076, 12.911], [9.355, 0.16, 6.356], [1.267, 4.969, 6.37], [10.402, 2.577, 6.28], [9.43, 6.233, 8.756], [3.481, 10.419, 5.571], [10.253, 1.352, 8.53], [1.753, 10.277, 9.335], [5.237, 6.315, 9.205], [2.72, 5.62, 6.049], [5.915, 1.233, 14.942], [9.202, 4.516, 10.687], [5.846, 1.893, 8.947], [5.53, 7.74, 11.416], [3.456, 5.645, 16.284], [7.583, 8.795, 5.771], [6.082, 9.27, 6.236], [5.69, 1.485, 10.53], [5.042, 9.291, 11.771], [8.988, 7.702, 9.289], [2.229, 6.995, 5.286], [10.132, 0.305, 10.861], [9.071, 9.065, 6.427], [2.196, 9.582, 5.0], [2.098, 6.599, 16.355], [1.453, 8.596, 7.325], [3.56, 4.339, 5.383], [9.905, 8.229, 10.506], [3.37, 10.364, 7.211], [0.919, 9.31, 12.491], [4.518, 7.212, 8.108], [3.714, 2.834, 6.07], [8.806, 1.782, 13.328], [8.441, 6.575, 12.447], [10.031, 9.393, 11.655], [8.145, 5.174, 11.777], [4.357, 0.835, 14.859], [0.665, 0.921, 9.797], [4.389, 2.266, 11.097], [3.457, 1.497, 5.14], [0.361, 9.652, 21.973], [3.865, 1.878, 22.181], [0.552, 2.819, 18.349], [3.718, 3.07, 18.24], [0.602, 5.128, 13.159], [7.364, 0.405, 23.562], [2.067, 0.605, 16.848], [7.36, 9.651, 21.975], [1.903, 0.299, 19.823], [5.53, 5.787, 20.146], [2.178, 3.133, 20.342], [5.612, 6.812, 23.993], [7.178, 4.517, 19.781], [3.863, 0.404, 23.56], [7.439, 9.834, 16.759], [7.562, 9.693, 19.898], [2.31, 1.69, 18.43], [2.112, 8.243, 22.457], [9.113, 2.996, 22.477], [9.111, 4.37, 23.946], [2.114, 1.555, 23.997], [9.217, 7.078, 17.487], [5.612, 8.242, 22.457], [0.288, 9.538, 19.846], [9.256, 1.934, 18.022], [5.608, 2.206, 18.339], [3.692, 9.596, 19.833], [3.953, 4.527, 19.752], [1.915, 6.972, 18.483], [7.362, 5.662, 23.572], [3.862, 5.662, 23.571], [2.031, 8.314, 20.31], [9.112, 6.811, 23.992], [5.611, 9.616, 23.924], [7.729, 8.449, 18.321], [2.11, 4.37, 23.946], [5.613, 2.994, 22.478], [9.342, 0.446, 19.609], [5.604, 3.068, 20.316], [2.206, 7.034, 12.214], [0.362, 5.661, 23.57], [9.217, 2.987, 16.231], [3.86, 4.402, 21.992], [0.363, 0.405, 23.56], [4.245, 0.664, 18.756], [6.031, 2.102, 16.345], [7.872, 5.868, 18.412], [0.361, 4.403, 21.991], [5.612, 4.37, 23.946], [7.363, 4.404, 21.991], [0.316, 8.333, 18.183], [0.362, 1.88, 22.182], [9.115, 9.615, 23.925], [2.111, 6.811, 23.991], [0.194, 5.728, 18.361], [3.862, 7.126, 22.176], [0.361, 7.125, 22.174], [9.112, 8.241, 22.458], [5.619, 8.838, 20.192], [9.267, 0.372, 16.833], [2.114, 2.994, 22.477], [9.113, 1.554, 23.999], [7.362, 7.125, 22.174], [7.364, 1.88, 22.183], [6.924, 0.484, 18.483], [9.149, 3.675, 20.296], [0.546, 4.314, 19.851], [5.615, 1.555, 24.0], [2.113, 9.617, 23.926], [2.171, 5.648, 20.02], [9.133, 8.446, 20.42], [3.858, 9.65, 21.972], [7.392, 8.114, 13.8], [5.617, 9.032, 16.535], [3.002, 3.52, 10.08], [3.5, 9.61, 16.061], [5.621, 7.112, 18.075], [7.612, 2.954, 18.421], [8.535, 8.355, 15.928], [2.997, 4.306, 15.487], [3.455, 8.428, 18.189], [0.458, 4.468, 15.342], [3.557, 5.676, 17.995], [10.119, 0.647, 14.609], [3.218, 2.688, 13.729], [4.943, 6.156, 15.897], [7.162, 0.208, 14.956], [7.291, 4.294, 16.235], [9.082, 5.802, 15.958], [8.929, 9.454, 12.802], [6.735, 5.351, 10.939], [5.789, 4.358, 18.106]]}, "structure_after_r2SCAN": {"cell_angstrom": [10.5, 10.5, 29.0], "elements": "Si O O O O Si O Si O O O O O O O O Si O O O O Si Si O Si Si Si Si O O O O O O O O O Si O O O Si Si O O O Si O Si Si Si Si O O Si O O O O O O O Si Si O O Si Si O Si O O O O O O O Hf O O O O O O Hf Hf Hf Hf Hf Hf Hf O O Hf Hf Hf Hf Hf Hf Hf Hf Hf Hf O O O O O Hf O O O Hf O O Hf O O O O O O O O O O O O O Hf O O Hf O O O O O Hf O O O O O Nd O Sm Sm Nd O O O O Nd O Nd Nd O O Nd O O O O", "tags": "00000110011001011111111110001000100000011011111001110100100101001111111022111212111212111222212111111221221221112122111222122212221122221112211211111111111111111111", "positions_angstrom": [[9.438, 1.567, 7.136], [3.667, 6.087, 7.296], [10.252, 8.343, 5.516], [7.912, 2.169, 7.289], [0.241, 3.894, 8.418], [2.486, 8.39, 12.639], [6.335, 1.961, 13.606], [0.986, 3.529, 7.044], [6.335, 0.138, 7.051], [7.459, 7.639, 9.711], [5.64, 10.204, 10.482], [3.45, 8.221, 8.819], [4.907, 9.695, 5.159], [1.553, 2.012, 14.127], [9.073, 8.654, 8.015], [3.036, 4.333, 11.899], [1.782, 5.407, 11.953], [7.192, 1.81, 11.149], [1.567, 2.159, 10.274], [5.927, 9.561, 13.052], [3.576, 9.242, 11.764], [6.323, 6.7, 10.353], [7.645, 2.281, 12.644], [1.179, 5.29, 10.35], [10.266, 5.001, 9.547], [6.342, 1.71, 7.406], [2.511, 9.424, 8.229], [1.383, 8.343, 5.719], [2.819, 8.415, 14.181], [2.467, 2.821, 7.166], [5.47, 8.047, 7.099], [5.261, 2.635, 6.59], [7.724, 3.906, 12.791], [9.355, 0.16, 6.356], [1.267, 4.969, 6.37], [10.402, 2.577, 6.28], [9.43, 6.233, 8.756], [3.481, 10.419, 5.571], [10.253, 1.352, 8.53], [1.758, 10.267, 9.329], [5.247, 6.322, 9.198], [2.72, 5.62, 6.049], [6.205, 0.831, 14.796], [9.236, 4.421, 10.646], [5.777, 1.88, 8.931], [5.634, 7.619, 11.48], [3.924, 5.174, 16.135], [7.583, 8.795, 5.771], [6.082, 9.27, 6.236], [5.798, 1.325, 10.487], [5.184, 9.204, 11.71], [9.007, 7.696, 9.286], [2.229, 6.995, 5.286], [10.211, 0.277, 10.882], [9.071, 9.065, 6.427], [2.196, 9.582, 5.0], [2.539, 6.094, 16.201], [1.453, 8.596, 7.325], [3.56, 4.339, 5.383], [9.959, 8.203, 10.474], [3.37, 10.364, 7.211], [1.1, 9.206, 12.387], [4.518, 7.212, 8.108], [3.714, 2.834, 6.07], [8.993, 1.728, 13.197], [8.434, 6.425, 12.376], [10.172, 9.333, 11.632], [8.137, 5.03, 11.707], [4.616, 0.534, 14.865], [0.688, 0.926, 9.786], [4.517, 2.037, 11.187], [3.457, 1.497, 5.14], [0.813, 9.092, 21.798], [4.317, 1.318, 22.007], [0.993, 2.333, 18.22], [4.156, 2.556, 18.088], [0.807, 5.028, 13.134], [7.816, -0.154, 23.387], [2.298, 0.142, 16.814], [7.812, 9.092, 21.8], [2.374, -0.242, 19.736], [5.986, 5.28, 19.985], [2.62, 2.594, 20.186], [6.064, 6.253, 23.818], [7.62, 4.006, 19.603], [4.315, -0.156, 23.386], [7.814, 9.346, 16.624], [8.01, 9.169, 19.735], [2.74, 1.19, 18.369], [2.564, 7.683, 22.283], [9.565, 2.436, 22.303], [9.562, 3.81, 23.772], [2.565, 0.996, 23.822], [9.632, 6.605, 17.302], [6.064, 7.683, 22.283], [0.743, 9.009, 19.669], [9.725, 1.42, 17.846], [6.041, 1.708, 18.146], [4.147, 9.067, 19.662], [4.413, 4.012, 19.583], [2.349, 6.439, 18.348], [7.813, 5.102, 23.397], [4.314, 5.103, 23.397], [2.47, 7.762, 20.13], [9.563, 6.252, 23.818], [6.063, 9.057, 23.75], [8.133, 7.945, 18.164], [2.562, 3.81, 23.772], [6.065, 2.435, 22.304], [9.802, -0.09, 19.396], [6.077, 2.533, 20.136], [2.374, 6.912, 11.986], [0.814, 5.102, 23.396], [9.753, 2.464, 16.036], [4.312, 3.843, 21.818], [0.815, -0.154, 23.386], [4.662, 0.124, 18.531], [6.468, 1.733, 16.162], [8.266, 5.362, 18.178], [0.813, 3.844, 21.816], [6.064, 3.811, 23.771], [7.814, 3.845, 21.817], [0.766, 7.83, 17.989], [0.814, 1.321, 22.007], [9.567, 9.055, 23.751], [2.563, 6.252, 23.816], [0.604, 5.248, 18.266], [4.314, 6.566, 22.001], [0.813, 6.566, 21.999], [9.564, 7.682, 22.283], [6.069, 8.306, 20.009], [9.625, -0.119, 16.628], [2.566, 2.435, 22.303], [9.565, 0.995, 23.825], [7.814, 6.566, 22.0], [7.816, 1.32, 22.008], [7.329, -0.017, 18.352], [9.581, 3.148, 20.12], [0.98, 3.798, 19.692], [6.067, 0.995, 23.825], [2.565, 9.058, 23.751], [2.632, 5.106, 19.864], [9.589, 7.913, 20.241], [4.309, 9.091, 21.798], [7.534, 8.019, 13.703], [6.015, 8.54, 16.312], [3.234, 3.404, 9.968], [3.786, 9.164, 15.971], [6.056, 6.604, 17.916], [8.084, 2.459, 18.199], [8.777, 7.812, 15.744], [3.46, 3.868, 15.29], [3.924, 7.875, 18.052], [0.953, 4.084, 15.173], [4.011, 5.17, 17.836], [10.321, 0.558, 14.477], [3.631, 2.34, 13.56], [5.409, 5.706, 15.776], [7.483, -0.169, 14.858], [7.821, 3.816, 16.171], [9.594, 5.291, 15.847], [9.131, 9.347, 12.831], [6.765, 5.234, 10.81], [6.224, 3.852, 17.971]]}, "notes_on_the_results": {"known_limit": "Where our DFT code holds a lanthanide's 4f shell in the core, it uses pslibrary's PAW files with an added f projector. That projector was set by agreement with VASP, so a repeat in VASP isn't wholly independent. "}, "run_times": ["melt and quench of 2 cells with the learned potential PET-MAD, 64 runs (164 atoms): 2,916 to 4,838 s each on 4 vCPUs (AMD EPYC, Intel Xeon).", "r²SCAN relaxation in our DFT code, 128 runs (164 atoms): 154 to 1,115 s each on 16 vCPUs (AMD EPYC, Intel Xeon).", "HSE06 single point in our DFT code, 4 runs (164 atoms): 474 to 1,267 s each on 16 vCPUs (AMD EPYC, Intel Xeon)."]}